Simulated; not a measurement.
{"material": "amorphous Ba₀.₆Ti₀.₄O₁.₄ on GaN", "family": "amorphous insulators on GaN and silicon carbide", "design": {"channel": "GaN", "host": "Ba", "guest": "Ti", "share": 0.4, "nitrogen": 0}, "what": "one periodic stack of amorphous Ba₀.₆Ti₀.₄O₁.₄ and GaN(0001), with two interfaces", "formula": "Ba25Ga120Ti17H18N120O68", "method": "Quenched from the melt with the learned potential PET-MAD, and partly relaxed in r²SCAN with the channel's inner planes held. The barriers use this stack's line-up, HSE06 edges for the channel, and dielectric-dependent PBE0 edges for the vibrating glass. The channel is two mirrored halves, whose backs are capped with hydrogen and face each other across a gap.", "check_against_measurements": {"summary": "Barriers for holes were compared with 18 photoemission values from three groups, mostly of simple oxides on GaN. A change of insulator within one group's values was 0.63 eV off, against 1.03 eV for predicting no change, but among the metal oxides alone it was hardly better than predicting no change. Barriers for electrons failed the same check (1.6 eV off, no better than no change), and oxynitrides, the interface's own dipole and the other properties are unchecked.", "properties": {"barrier for holes": {"bar": "missed, with an error in a change of 0.63 eV, where 0.5 was allowed and predicting no change gives 1.03", "least_change_taken_as_resolved": "0.65 eV"}}, "failed": {"barrier for electrons": "an error in a change of 1.63 eV, against a bar of 0.50 and 1.60 for predicting no change"}}, "known_limit": "Against 12 measured cases on GaN and SiC, ten of this method's conduction edges were within about 0.8 eV, as often high as low. MgO's was about 3 eV too low, and that of an oxide of Al and Ti 1.5 eV too high. So a change in the barrier for electrons between insulators was no better than predicting none.", "caveats": ["By our own rule, a cell is partly crystallised if its cations' strongest Bragg peak is over half a perfect crystal's. Glassy ones have 0.15 to 0.4 of it, and some lie between.", "The hybrid's gaps of these glasses can miss those of real films by about 2 eV either way. Silica's is 9.9 eV against a measured 8.9 (Afanas'ev and Stesmans, 2000), and MgO's barriers on GaN are 2.3 eV for holes and 0.1 for electrons, against a measured 1.2 and 2.8 (Supardan and colleagues, 2019)."], "quench_ps": 13.8, "partly_crystallised": false, "strongest_bragg_peak_of_the_cations": 0.195, "barriers_ev": {"electrons": 2.76, "holes": -0.289}, "r2scan_gap_at_one_k_point_ev": 0.973, "largest_force_left_ev_angstrom": 0.122, "structure_from_learned_potential": {"lattice_angstrom": [[9.567, 5.524, 0.0], [-9.567, 5.524, 0.0], [0.0, 0.0, 50.246]], "sites_fractional": [["Ga", 0.0204, 0.5114, 0.5586], ["Ga", 0.1626, 0.8392, 0.5464], ["Ga", 0.9976, 0.0083, 0.5603], ["Ga", 0.169, 0.3373, 0.5592], ["Ga", 0.3215, 0.6821, 0.5625], ["Ga", 0.3369, 0.1701, 0.557], ["Ga", 0.4964, 0.4979, 0.5608], ["Ga", 0.6697, 0.8315, 0.5513], ["Ga", 0.4883, 0.9806, 0.5585], ["Ga", 0.6675, 0.3379, 0.5596], ["Ga", 0.8503, 0.6694, 0.5636], ["Ga", 0.8317, 0.172, 0.5597], ["N", 0.17, 0.6777, 0.542], ["N", 0.336, 0.0036, 0.5442], ["N", 0.1673, 0.1687, 0.5457], ["N", 0.3338, 0.5107, 0.5482], ["N", 0.5018, 0.8261, 0.5437], ["N", 0.5021, 0.3372, 0.5452], ["N", 0.6743, 0.6637, 0.5489], ["N", 0.8317, 0.0054, 0.5453], ["N", 0.6572, 0.161, 0.5482], ["N", 0.8432, 0.5018, 0.5474], ["N", 0.9959, 0.842, 0.5452], ["N", 0.0013, 0.3346, 0.5461], ["Ga", 0.1674, 0.6645, 0.5044], ["Ga", 0.3371, 0.0038, 0.5051], ["Ga", 0.1665, 0.1671, 0.507], ["Ga", 0.3336, 0.5022, 0.5084], ["Ga", 0.4983, 0.8318, 0.5056], ["Ga", 0.5009, 0.3344, 0.5068], ["Ga", 0.6672, 0.6632, 0.5073], ["Ga", 0.8347, 0.0028, 0.5061], ["Ga", 0.6657, 0.1663, 0.5079], ["Ga", 0.8353, 0.5005, 0.508], ["Ga", 0.9947, 0.834, 0.5059], ["Ga", 0.0005, 0.3334, 0.5071], ["N", 0.0, 0.5, 0.494], ["N", 0.1667, 0.8333, 0.494], ["N", 0.0, 0.0, 0.494], ["N", 0.1667, 0.3333, 0.494], ["N", 0.3333, 0.6667, 0.494], ["N", 0.3333, 0.1667, 0.494], ["N", 0.5, 0.5, 0.494], ["N", 0.6667, 0.8333, 0.494], ["N", 0.5, 0.0, 0.494], ["N", 0.6667, 0.3333, 0.494], ["N", 0.8333, 0.6667, 0.494], ["N", 0.8333, 0.1667, 0.494], ["Ga", 0.0, 0.5, 0.455], ["Ga", 0.1667, 0.8333, 0.455], ["Ga", 0.0, 0.0, 0.455], ["Ga", 0.1667, 0.3333, 0.455], ["Ga", 0.3333, 0.6667, 0.455], ["Ga", 0.3333, 0.1667, 0.455], ["Ga", 0.5, 0.5, 0.455], ["Ga", 0.6667, 0.8333, 0.455], ["Ga", 0.5, 0.0, 0.455], ["Ga", 0.6667, 0.3333, 0.455], ["Ga", 0.8333, 0.6667, 0.455], ["Ga", 0.8333, 0.1667, 0.455], ["N", 0.1667, 0.6667, 0.4423], ["N", 0.3333, 1.0, 0.4423], ["N", 0.1667, 0.1667, 0.4423], ["N", 0.3333, 0.5, 0.4423], ["N", 0.5, 0.8333, 0.4423], ["N", 0.5, 0.3333, 0.4423], ["N", 0.6667, 0.6667, 0.4423], ["N", 0.8333, 1.0, 0.4423], ["N", 0.6667, 0.1667, 0.4423], ["N", 0.8333, 0.5, 0.4423], ["N", 0.0, 0.8333, 0.4423], ["N", 1.0, 0.3333, 0.4423], ["Ga", 0.1667, 0.6667, 0.4033], ["Ga", 0.3333, 1.0, 0.4033], ["Ga", 0.1667, 0.1667, 0.4033], ["Ga", 0.3333, 0.5, 0.4033], ["Ga", 0.5, 0.8333, 0.4033], ["Ga", 0.5, 0.3333, 0.4033], ["Ga", 0.6667, 0.6667, 0.4033], ["Ga", 0.8333, 1.0, 0.4033], ["Ga", 0.6667, 0.1667, 0.4033], ["Ga", 0.8333, 0.5, 0.4033], ["Ga", 0.0, 0.8333, 0.4033], ["Ga", 1.0, 0.3333, 0.4033], ["N", 0.0, 0.5, 0.3906], ["N", 0.1667, 0.8333, 0.3906], ["N", 0.0, 0.0, 0.3906], ["N", 0.1667, 0.3333, 0.3906], ["N", 0.3333, 0.6667, 0.3906], ["N", 0.3333, 0.1667, 0.3906], ["N", 0.5, 0.5, 0.3906], ["N", 0.6667, 0.8333, 0.3906], ["N", 0.5, 0.0, 0.3906], ["N", 0.6667, 0.3333, 0.3906], ["N", 0.8333, 0.6667, 0.3906], ["N", 0.8333, 0.1667, 0.3906], ["Ga", 0.0, 0.5, 0.3516], ["Ga", 0.1667, 0.8333, 0.3516], ["Ga", 0.0, 0.0, 0.3516], ["Ga", 0.1667, 0.3333, 0.3516], ["Ga", 0.3333, 0.6667, 0.3516], ["Ga", 0.3333, 0.1667, 0.3516], ["Ga", 0.5, 0.5, 0.3516], ["Ga", 0.6667, 0.8333, 0.3516], ["Ga", 0.5, 0.0, 0.3516], ["Ga", 0.6667, 0.3333, 0.3516], ["Ga", 0.8333, 0.6667, 0.3516], ["Ga", 0.8333, 0.1667, 0.3516], ["N", 0.1667, 0.6667, 0.3389], ["N", 0.3333, 1.0, 0.3389], ["N", 0.1667, 0.1667, 0.3389], ["N", 0.3333, 0.5, 0.3389], ["N", 0.5, 0.8333, 0.3389], ["N", 0.5, 0.3333, 0.3389], ["N", 0.6667, 0.6667, 0.3389], ["N", 0.8333, 1.0, 0.3389], ["N", 0.6667, 0.1667, 0.3389], ["N", 0.8333, 0.5, 0.3389], ["N", 0.0, 0.8333, 0.3389], ["N", 1.0, 0.3333, 0.3389], ["H", 0.3333, 1.0, 0.3186], ["H", 0.1667, 0.1667, 0.3186], ["H", 0.3333, 0.5, 0.3186], ["H", 0.5, 0.8333, 0.3186], ["H", 0.6667, 0.6667, 0.3186], ["H", 0.6667, 0.1667, 0.3186], ["H", 0.8333, 0.5, 0.3186], ["H", 0.0, 0.8333, 0.3186], ["H", 1.0, 0.3333, 0.3186], ["Ga", 0.9951, 0.4963, 0.0003], ["Ga", 0.1654, 0.8322, 0.0005], ["Ga", 0.9972, 0.9961, 0.9979], ["Ga", 0.1643, 0.3319, 0.0081], ["Ga", 0.327, 0.6629, 0.0019], ["Ga", 0.3313, 0.1645, 0.0006], ["Ga", 0.4982, 0.4997, 0.9995], ["Ga", 0.6663, 0.8325, 0.0075], ["Ga", 0.5005, 0.0003, 0.9959], ["Ga", 0.6649, 0.3315, 0.0013], ["Ga", 0.8345, 0.6664, 0.9984], ["Ga", 0.8316, 0.1655, 0.9976], ["N", 0.1618, 0.6638, 0.0138], ["N", 0.3344, 0.9989, 0.012], ["N", 0.162, 0.1626, 0.0127], ["N", 0.333, 0.4989, 0.0137], ["N", 0.4969, 0.831, 0.0124], ["N", 0.4968, 0.3335, 0.0134], ["N", 0.6652, 0.664, 0.0128], ["N", 0.8339, 0.0001, 0.0126], ["N", 0.6656, 0.1635, 0.0122], ["N", 0.8315, 0.5002, 0.0127], ["N", 0.9994, 0.8336, 0.0126], ["N", 0.9969, 0.3317, 0.0135], ["Ga", 0.1652, 0.6664, 0.0521], ["Ga", 0.3342, 0.9996, 0.0511], ["Ga", 0.1662, 0.1637, 0.0524], ["Ga", 0.3355, 0.5016, 0.0529], ["Ga", 0.4982, 0.8343, 0.0522], ["Ga", 0.4998, 0.3332, 0.0518], ["Ga", 0.6671, 0.6644, 0.0523], ["Ga", 0.836, 0.0026, 0.052], ["Ga", 0.6661, 0.1655, 0.0509], ["Ga", 0.8331, 0.5004, 0.0516], ["Ga", 0.9999, 0.8332, 0.0513], ["Ga", 0.9973, 0.3333, 0.0526], ["N", 0.0, 0.5, 0.0644], ["N", 0.1667, 0.8333, 0.0644], ["N", 0.0, 0.0, 0.0644], ["N", 0.1667, 0.3333, 0.0644], ["N", 0.3333, 0.6667, 0.0644], ["N", 0.3333, 0.1667, 0.0644], ["N", 0.5, 0.5, 0.0644], ["N", 0.6667, 0.8333, 0.0644], ["N", 0.5, 0.0, 0.0644], ["N", 0.6667, 0.3333, 0.0644], ["N", 0.8333, 0.6667, 0.0644], ["N", 0.8333, 0.1667, 0.0644], ["Ga", 0.0, 0.5, 0.1034], ["Ga", 0.1667, 0.8333, 0.1034], ["Ga", 0.0, 0.0, 0.1034], ["Ga", 0.1667, 0.3333, 0.1034], ["Ga", 0.3333, 0.6667, 0.1034], ["Ga", 0.3333, 0.1667, 0.1034], ["Ga", 0.5, 0.5, 0.1034], ["Ga", 0.6667, 0.8333, 0.1034], ["Ga", 0.5, 0.0, 0.1034], ["Ga", 0.6667, 0.3333, 0.1034], ["Ga", 0.8333, 0.6667, 0.1034], ["Ga", 0.8333, 0.1667, 0.1034], ["N", 0.1667, 0.6667, 0.1161], ["N", 0.3333, 1.0, 0.1161], ["N", 0.1667, 0.1667, 0.1161], ["N", 0.3333, 0.5, 0.1161], ["N", 0.5, 0.8333, 0.1161], ["N", 0.5, 0.3333, 0.1161], ["N", 0.6667, 0.6667, 0.1161], ["N", 0.8333, 1.0, 0.1161], ["N", 0.6667, 0.1667, 0.1161], ["N", 0.8333, 0.5, 0.1161], ["N", 0.0, 0.8333, 0.1161], ["N", 1.0, 0.3333, 0.1161], ["Ga", 0.1667, 0.6667, 0.1551], ["Ga", 0.3333, 1.0, 0.1551], ["Ga", 0.1667, 0.1667, 0.1551], ["Ga", 0.3333, 0.5, 0.1551], ["Ga", 0.5, 0.8333, 0.1551], ["Ga", 0.5, 0.3333, 0.1551], ["Ga", 0.6667, 0.6667, 0.1551], ["Ga", 0.8333, 1.0, 0.1551], ["Ga", 0.6667, 0.1667, 0.1551], ["Ga", 0.8333, 0.5, 0.1551], ["Ga", 0.0, 0.8333, 0.1551], ["Ga", 1.0, 0.3333, 0.1551], ["N", 0.0, 0.5, 0.1678], ["N", 0.1667, 0.8333, 0.1678], ["N", 0.0, 0.0, 0.1678], ["N", 0.1667, 0.3333, 0.1678], ["N", 0.3333, 0.6667, 0.1678], ["N", 0.3333, 0.1667, 0.1678], ["N", 0.5, 0.5, 0.1678], ["N", 0.6667, 0.8333, 0.1678], ["N", 0.5, 0.0, 0.1678], ["N", 0.6667, 0.3333, 0.1678], ["N", 0.8333, 0.6667, 0.1678], ["N", 0.8333, 0.1667, 0.1678], ["Ga", 0.0, 0.5, 0.2068], ["Ga", 0.1667, 0.8333, 0.2068], ["Ga", 0.0, 0.0, 0.2068], ["Ga", 0.1667, 0.3333, 0.2068], ["Ga", 0.3333, 0.6667, 0.2068], ["Ga", 0.3333, 0.1667, 0.2068], ["Ga", 0.5, 0.5, 0.2068], ["Ga", 0.6667, 0.8333, 0.2068], ["Ga", 0.5, 0.0, 0.2068], ["Ga", 0.6667, 0.3333, 0.2068], ["Ga", 0.8333, 0.6667, 0.2068], ["Ga", 0.8333, 0.1667, 0.2068], ["N", 0.1667, 0.6667, 0.2195], ["N", 0.3333, 1.0, 0.2195], ["N", 0.1667, 0.1667, 0.2195], ["N", 0.3333, 0.5, 0.2195], ["N", 0.5, 0.8333, 0.2195], ["N", 0.5, 0.3333, 0.2195], ["N", 0.6667, 0.6667, 0.2195], ["N", 0.8333, 1.0, 0.2195], ["N", 0.6667, 0.1667, 0.2195], ["N", 0.8333, 0.5, 0.2195], ["N", 0.0, 0.8333, 0.2195], ["N", 1.0, 0.3333, 0.2195], ["H", 0.3333, 1.0, 0.2398], ["H", 0.1667, 0.1667, 0.2398], ["H", 0.3333, 0.5, 0.2398], ["H", 0.5, 0.8333, 0.2398], ["H", 0.6667, 0.6667, 0.2398], ["H", 0.6667, 0.1667, 0.2398], ["H", 0.8333, 0.5, 0.2398], ["H", 0.0, 0.8333, 0.2398], ["H", 1.0, 0.3333, 0.2398], ["Ti", 0.2818, 0.5459, 0.7321], ["Ba", 0.5375, 0.5733, 0.6774], ["O", 0.8409, 0.0523, 0.6421], ["O", 0.5347, 0.9755, 0.902], ["O", 0.4874, 0.4926, 0.9629], ["O", 0.3587, 0.7215, 0.7453], ["O", 0.9809, 0.6988, 0.8098], ["O", 0.9272, 0.6973, 0.5965], ["Ti", 0.576, 0.411, 0.6216], ["O", 0.1596, 0.535, 0.8057], ["O", 0.6928, 0.568, 0.637], ["Ba", 0.7071, 0.2009, 0.9288], ["O", 0.554, 0.9841, 0.8442], ["Ti", 0.2696, 0.2383, 0.6141], ["O", 0.3988, 0.3069, 0.8508], ["O", 0.484, 0.1993, 0.7801], ["Ba", 0.1458, 0.2477, 0.8558], ["O", 0.287, 0.8366, 0.8011], ["O", 0.5958, 0.0123, 0.7643], ["O", 0.1426, 0.686, 0.6507], ["O", 0.4122, 0.7133, 0.8755], ["Ti", 0.9025, 0.8363, 0.9396], ["Ba", 0.339, 0.0847, 0.8273], ["Ti", 0.9363, 0.7553, 0.7718], ["O", 0.7588, 0.8389, 0.9231], ["O", 0.0363, 0.0007, 0.6871], ["O", 0.1665, 0.8087, 0.9641], ["Ba", 0.6043, 0.0486, 0.6319], ["O", 0.4429, 0.5472, 0.796], ["O", 0.036, 0.3265, 0.6387], ["Ba", 0.6621, 0.5125, 0.8167], ["O", 0.5076, 0.9835, 0.9605], ["O", 0.2714, 0.8652, 0.7008], ["O", 0.7603, 0.4791, 0.8603], ["O", 0.8393, 0.1944, 0.5964], ["O", 0.4364, 0.761, 0.6657], ["O", 0.3338, 0.1448, 0.5936], ["O", 0.2887, 0.9141, 0.8713], ["Ti", 0.2335, 0.5756, 0.8871], ["Ti", 0.2564, 0.4475, 0.7927], ["Ba", 0.3179, 0.9299, 0.7514], ["O", 0.0675, 0.9769, 0.8455], ["O", 0.8464, 0.4246, 0.6801], ["Ti", 0.6632, 0.2962, 0.6814], ["O", 0.4937, 0.2911, 0.9184], ["Ba", 0.9033, 0.4771, 0.6268], ["O", 0.9494, 0.9167, 0.7871], ["O", 0.4257, 0.5292, 0.7206], ["O", 0.1506, 0.5, 0.7066], ["O", 0.1431, 0.1069, 0.6345], ["Ba", 0.9413, 0.1643, 0.7761], ["Ba", 0.595, 0.9086, 0.7153], ["O", 0.8704, 0.0416, 0.727], ["Ti", 0.9627, 0.167, 0.6176], ["Ba", 0.2944, 0.9912, 0.9234], ["O", 0.02, 0.8455, 0.9144], ["Ba", 0.5433, 0.4729, 0.8822], ["O", 0.6707, 0.3706, 0.5953], ["Ti", 0.1532, 0.6493, 0.9509], ["O", 0.1746, 0.2775, 0.8063], ["O", 0.9031, 0.1874, 0.8947], ["Ba", 0.888, 0.8531, 0.6416], ["O", 0.6111, 0.2864, 0.6456], ["O", 0.6547, 0.128, 0.6847], ["Ba", 0.299, 0.1244, 0.6771], ["O", 0.164, 0.3018, 0.596], ["Ti", 0.6469, 0.1982, 0.7715], ["O", 0.9602, 0.0136, 0.5954], ["Ti", 0.3015, 0.8104, 0.6686], ["O", 0.1457, 0.5671, 0.588], ["O", 0.2983, 0.6378, 0.9658], ["O", 0.3985, 0.8546, 0.5875], ["Ti", 0.1259, 0.6779, 0.7972], ["O", 0.0008, 0.9952, 0.9616], ["Ba", 0.9508, 0.2439, 0.6874], ["O", 0.7649, 0.6222, 0.7695], ["O", 0.0752, 0.6939, 0.7631], ["O", 0.7676, 0.7702, 0.8382], ["O", 0.7073, 0.3001, 0.742], ["O", 0.755, 0.7899, 0.6953], ["Ba", 0.7599, 0.9509, 0.8763], ["O", 0.6446, 0.3336, 0.9653], ["Ba", 0.0606, 0.2346, 0.9327], ["Ti", 0.919, 0.9213, 0.8238], ["O", 0.9803, 0.8337, 0.7369], ["O", 0.3934, 0.3459, 0.6412], ["O", 0.5383, 0.3357, 0.6975], ["O", 0.7788, 0.2699, 0.7975], ["O", 0.8812, 0.061, 0.8275], ["Ba", 0.5234, 0.8218, 0.8017], ["O", 0.2005, 0.67, 0.9159], ["O", 0.2536, 0.4347, 0.8985], ["O", 0.0963, 0.5208, 0.8643], ["O", 0.3322, 0.1811, 0.9642], ["O", 0.1938, 0.4048, 0.758], ["Ba", 0.269, 0.5416, 0.628], ["O", 0.8601, 0.1785, 0.9628], ["O", 0.3538, 0.9653, 0.6484], ["O", 0.4672, 0.4564, 0.5964], ["Ba", 0.0015, 0.721, 0.8674], ["Ti", 0.4924, 0.335, 0.9517], ["Ba", 0.5116, 0.7789, 0.9348], ["O", 0.8333, 0.6892, 0.9629], ["Ba", 0.011, 0.626, 0.7105], ["O", 0.0024, 0.496, 0.9634], ["Ti", 0.4403, 0.8975, 0.8714], ["Ba", 0.1901, 0.87, 0.6092], ["Ti", 0.9121, 0.916, 0.7128], ["Ba", 0.8434, 0.3143, 0.8474], ["Ba", 0.5459, 0.4151, 0.7466]]}, "structure_after_r2scan": {"lattice_angstrom": [[9.567, 5.524, 0.0], [-9.567, 5.524, 0.0], [0.0, 0.0, 50.246]], "sites_fractional": [["Ga", 0.0212, 0.5099, 0.5588], ["Ga", 0.1628, 0.839, 0.5475], ["Ga", 0.9972, 0.0071, 0.5602], ["Ga", 0.1692, 0.3354, 0.5602], ["Ga", 0.3211, 0.6786, 0.5627], ["Ga", 0.3382, 0.1701, 0.5571], ["Ga", 0.4981, 0.4987, 0.5608], ["Ga", 0.6701, 0.8315, 0.5516], ["Ga", 0.4884, 0.9796, 0.5586], ["Ga", 0.6675, 0.3369, 0.5596], ["Ga", 0.8498, 0.6672, 0.5634], ["Ga", 0.8302, 0.1709, 0.5594], ["N", 0.17, 0.6778, 0.5422], ["N", 0.3362, 0.0029, 0.5442], ["N", 0.1682, 0.1679, 0.5458], ["N", 0.3336, 0.5079, 0.5481], ["N", 0.5016, 0.8245, 0.5437], ["N", 0.5027, 0.3373, 0.5452], ["N", 0.6753, 0.6641, 0.5483], ["N", 0.8318, 0.0053, 0.5451], ["N", 0.6566, 0.1602, 0.5477], ["N", 0.8436, 0.4998, 0.5471], ["N", 0.9961, 0.8413, 0.5452], ["N", 0.0017, 0.3327, 0.5462], ["Ga", 0.1674, 0.6651, 0.5047], ["Ga", 0.3367, 0.0034, 0.5054], ["Ga", 0.1666, 0.1673, 0.5073], ["Ga", 0.3333, 0.5015, 0.5087], ["Ga", 0.4984, 0.8316, 0.5058], ["Ga", 0.5009, 0.3345, 0.507], ["Ga", 0.6674, 0.6632, 0.5076], ["Ga", 0.8347, 0.0028, 0.5063], ["Ga", 0.6653, 0.1662, 0.508], ["Ga", 0.8354, 0.5001, 0.5081], ["Ga", 0.9952, 0.8341, 0.5062], ["Ga", 0.0009, 0.3332, 0.5074], ["N", 0.0, 0.5, 0.494], ["N", 0.1667, 0.8333, 0.494], ["N", 0.0, 0.0, 0.494], ["N", 0.1667, 0.3333, 0.494], ["N", 0.3333, 0.6667, 0.494], ["N", 0.3333, 0.1667, 0.494], ["N", 0.5, 0.5, 0.494], ["N", 0.6667, 0.8333, 0.494], ["N", 0.5, 0.0, 0.494], ["N", 0.6667, 0.3333, 0.494], ["N", 0.8333, 0.6667, 0.494], ["N", 0.8333, 0.1667, 0.494], ["Ga", 0.0, 0.5, 0.455], ["Ga", 0.1667, 0.8333, 0.455], ["Ga", 0.0, 0.0, 0.455], ["Ga", 0.1667, 0.3333, 0.455], ["Ga", 0.3333, 0.6667, 0.455], ["Ga", 0.3333, 0.1667, 0.455], ["Ga", 0.5, 0.5, 0.455], ["Ga", 0.6667, 0.8333, 0.455], ["Ga", 0.5, 0.0, 0.455], ["Ga", 0.6667, 0.3333, 0.455], ["Ga", 0.8333, 0.6667, 0.455], ["Ga", 0.8333, 0.1667, 0.455], ["N", 0.1667, 0.6667, 0.4423], ["N", 0.3333, 1.0, 0.4423], ["N", 0.1667, 0.1667, 0.4423], ["N", 0.3333, 0.5, 0.4423], ["N", 0.5, 0.8333, 0.4423], ["N", 0.5, 0.3333, 0.4423], ["N", 0.6667, 0.6667, 0.4423], ["N", 0.8333, 1.0, 0.4423], ["N", 0.6667, 0.1667, 0.4423], ["N", 0.8333, 0.5, 0.4423], ["N", 0.0, 0.8333, 0.4423], ["N", 1.0, 0.3333, 0.4423], ["Ga", 0.1667, 0.6667, 0.4033], ["Ga", 0.3333, 1.0, 0.4033], ["Ga", 0.1667, 0.1667, 0.4033], ["Ga", 0.3333, 0.5, 0.4033], ["Ga", 0.5, 0.8333, 0.4033], ["Ga", 0.5, 0.3333, 0.4033], ["Ga", 0.6667, 0.6667, 0.4033], ["Ga", 0.8333, 1.0, 0.4033], ["Ga", 0.6667, 0.1667, 0.4033], ["Ga", 0.8333, 0.5, 0.4033], ["Ga", 0.0, 0.8333, 0.4033], ["Ga", 1.0, 0.3333, 0.4033], ["N", 0.0, 0.5, 0.3906], ["N", 0.1667, 0.8333, 0.3906], ["N", 0.0, 0.0, 0.3906], ["N", 0.1667, 0.3333, 0.3906], ["N", 0.3333, 0.6667, 0.3906], ["N", 0.3333, 0.1667, 0.3906], ["N", 0.5, 0.5, 0.3906], ["N", 0.6667, 0.8333, 0.3906], ["N", 0.5, 0.0, 0.3906], ["N", 0.6667, 0.3333, 0.3906], ["N", 0.8333, 0.6667, 0.3906], ["N", 0.8333, 0.1667, 0.3906], ["Ga", 0.0, 0.5, 0.3516], ["Ga", 0.1667, 0.8333, 0.3516], ["Ga", 0.0, 0.0, 0.3516], ["Ga", 0.1667, 0.3333, 0.3516], ["Ga", 0.3333, 0.6667, 0.3516], ["Ga", 0.3333, 0.1667, 0.3516], ["Ga", 0.5, 0.5, 0.3516], ["Ga", 0.6667, 0.8333, 0.3516], ["Ga", 0.5, 0.0, 0.3516], ["Ga", 0.6667, 0.3333, 0.3516], ["Ga", 0.8333, 0.6667, 0.3516], ["Ga", 0.8333, 0.1667, 0.3516], ["N", 0.1667, 0.6667, 0.3389], ["N", 0.3333, 1.0, 0.3389], ["N", 0.1667, 0.1667, 0.3389], ["N", 0.3333, 0.5, 0.3389], ["N", 0.5, 0.8333, 0.3389], ["N", 0.5, 0.3333, 0.3389], ["N", 0.6667, 0.6667, 0.3389], ["N", 0.8333, 1.0, 0.3389], ["N", 0.6667, 0.1667, 0.3389], ["N", 0.8333, 0.5, 0.3389], ["N", 0.0, 0.8333, 0.3389], ["N", 1.0, 0.3333, 0.3389], ["H", 0.3333, 1.0, 0.3186], ["H", 0.1667, 0.1667, 0.3186], ["H", 0.3333, 0.5, 0.3186], ["H", 0.5, 0.8333, 0.3186], ["H", 0.6667, 0.6667, 0.3186], ["H", 0.6667, 0.1667, 0.3186], ["H", 0.8333, 0.5, 0.3186], ["H", 0.0, 0.8333, 0.3186], ["H", 1.0, 0.3333, 0.3186], ["Ga", 0.995, 0.4953, 0.0001], ["Ga", 0.1657, 0.8313, 1.0], ["Ga", 0.9969, 0.9946, 0.998], ["Ga", 0.1644, 0.3317, 0.0071], ["Ga", 0.3276, 0.6624, 0.0014], ["Ga", 0.3312, 0.1637, 0.0002], ["Ga", 0.4989, 0.4987, 0.9991], ["Ga", 0.6668, 0.8327, 0.007], ["Ga", 0.5004, 0.0002, 0.9955], ["Ga", 0.665, 0.3306, 0.0009], ["Ga", 0.8356, 0.6655, 0.9979], ["Ga", 0.8312, 0.1647, 0.9973], ["N", 0.1623, 0.663, 0.0137], ["N", 0.334, 0.9983, 0.012], ["N", 0.1623, 0.1624, 0.0126], ["N", 0.3338, 0.4984, 0.0135], ["N", 0.4973, 0.8305, 0.0124], ["N", 0.497, 0.3326, 0.0133], ["N", 0.6664, 0.664, 0.0124], ["N", 0.8343, 0.9997, 0.0127], ["N", 0.6656, 0.1631, 0.0122], ["N", 0.8315, 0.4991, 0.0126], ["N", 0.9998, 0.8323, 0.0126], ["N", 0.9972, 0.331, 0.0134], ["Ga", 0.1652, 0.6664, 0.0518], ["Ga", 0.3341, 0.9994, 0.0508], ["Ga", 0.1663, 0.1639, 0.052], ["Ga", 0.3353, 0.5013, 0.0524], ["Ga", 0.4982, 0.8343, 0.0518], ["Ga", 0.4998, 0.3331, 0.0515], ["Ga", 0.6673, 0.6645, 0.0518], ["Ga", 0.8359, 0.0025, 0.0518], ["Ga", 0.666, 0.1655, 0.0506], ["Ga", 0.833, 0.5002, 0.0512], ["Ga", 0.0, 0.8329, 0.051], ["Ga", 0.9975, 0.3333, 0.0522], ["N", 0.0, 0.5, 0.0644], ["N", 0.1667, 0.8333, 0.0644], ["N", 0.0, 0.0, 0.0644], ["N", 0.1667, 0.3333, 0.0644], ["N", 0.3333, 0.6667, 0.0644], ["N", 0.3333, 0.1667, 0.0644], ["N", 0.5, 0.5, 0.0644], ["N", 0.6667, 0.8333, 0.0644], ["N", 0.5, 0.0, 0.0644], ["N", 0.6667, 0.3333, 0.0644], ["N", 0.8333, 0.6667, 0.0644], ["N", 0.8333, 0.1667, 0.0644], ["Ga", 0.0, 0.5, 0.1034], ["Ga", 0.1667, 0.8333, 0.1034], ["Ga", 0.0, 0.0, 0.1034], ["Ga", 0.1667, 0.3333, 0.1034], ["Ga", 0.3333, 0.6667, 0.1034], ["Ga", 0.3333, 0.1667, 0.1034], ["Ga", 0.5, 0.5, 0.1034], ["Ga", 0.6667, 0.8333, 0.1034], ["Ga", 0.5, 0.0, 0.1034], ["Ga", 0.6667, 0.3333, 0.1034], ["Ga", 0.8333, 0.6667, 0.1034], ["Ga", 0.8333, 0.1667, 0.1034], ["N", 0.1667, 0.6667, 0.1161], ["N", 0.3333, 1.0, 0.1161], ["N", 0.1667, 0.1667, 0.1161], ["N", 0.3333, 0.5, 0.1161], ["N", 0.5, 0.8333, 0.1161], ["N", 0.5, 0.3333, 0.1161], ["N", 0.6667, 0.6667, 0.1161], ["N", 0.8333, 1.0, 0.1161], ["N", 0.6667, 0.1667, 0.1161], ["N", 0.8333, 0.5, 0.1161], ["N", 0.0, 0.8333, 0.1161], ["N", 1.0, 0.3333, 0.1161], ["Ga", 0.1667, 0.6667, 0.1551], ["Ga", 0.3333, 1.0, 0.1551], ["Ga", 0.1667, 0.1667, 0.1551], ["Ga", 0.3333, 0.5, 0.1551], ["Ga", 0.5, 0.8333, 0.1551], ["Ga", 0.5, 0.3333, 0.1551], ["Ga", 0.6667, 0.6667, 0.1551], ["Ga", 0.8333, 1.0, 0.1551], ["Ga", 0.6667, 0.1667, 0.1551], ["Ga", 0.8333, 0.5, 0.1551], ["Ga", 0.0, 0.8333, 0.1551], ["Ga", 1.0, 0.3333, 0.1551], ["N", 0.0, 0.5, 0.1678], ["N", 0.1667, 0.8333, 0.1678], ["N", 0.0, 0.0, 0.1678], ["N", 0.1667, 0.3333, 0.1678], ["N", 0.3333, 0.6667, 0.1678], ["N", 0.3333, 0.1667, 0.1678], ["N", 0.5, 0.5, 0.1678], ["N", 0.6667, 0.8333, 0.1678], ["N", 0.5, 0.0, 0.1678], ["N", 0.6667, 0.3333, 0.1678], ["N", 0.8333, 0.6667, 0.1678], ["N", 0.8333, 0.1667, 0.1678], ["Ga", 0.0, 0.5, 0.2068], ["Ga", 0.1667, 0.8333, 0.2068], ["Ga", 0.0, 0.0, 0.2068], ["Ga", 0.1667, 0.3333, 0.2068], ["Ga", 0.3333, 0.6667, 0.2068], ["Ga", 0.3333, 0.1667, 0.2068], ["Ga", 0.5, 0.5, 0.2068], ["Ga", 0.6667, 0.8333, 0.2068], ["Ga", 0.5, 0.0, 0.2068], ["Ga", 0.6667, 0.3333, 0.2068], ["Ga", 0.8333, 0.6667, 0.2068], ["Ga", 0.8333, 0.1667, 0.2068], ["N", 0.1667, 0.6667, 0.2195], ["N", 0.3333, 1.0, 0.2195], ["N", 0.1667, 0.1667, 0.2195], ["N", 0.3333, 0.5, 0.2195], ["N", 0.5, 0.8333, 0.2195], ["N", 0.5, 0.3333, 0.2195], ["N", 0.6667, 0.6667, 0.2195], ["N", 0.8333, 1.0, 0.2195], ["N", 0.6667, 0.1667, 0.2195], ["N", 0.8333, 0.5, 0.2195], ["N", 0.0, 0.8333, 0.2195], ["N", 1.0, 0.3333, 0.2195], ["H", 0.3333, 1.0, 0.2398], ["H", 0.1667, 0.1667, 0.2398], ["H", 0.3333, 0.5, 0.2398], ["H", 0.5, 0.8333, 0.2398], ["H", 0.6667, 0.6667, 0.2398], ["H", 0.6667, 0.1667, 0.2398], ["H", 0.8333, 0.5, 0.2398], ["H", 0.0, 0.8333, 0.2398], ["H", 1.0, 0.3333, 0.2398], ["Ti", 0.2886, 0.557, 0.7334], ["Ba", 0.5401, 0.5664, 0.6779], ["O", 0.8324, 0.041, 0.6411], ["O", 0.5434, 0.9744, 0.9025], ["O", 0.4914, 0.4928, 0.9626], ["O", 0.3609, 0.7318, 0.7473], ["O", 0.001, 0.7192, 0.8107], ["O", 0.9295, 0.6911, 0.5956], ["Ti", 0.5715, 0.4061, 0.621], ["O", 0.2278, 0.6012, 0.8056], ["O", 0.6907, 0.5598, 0.637], ["Ba", 0.7154, 0.2064, 0.927], ["O", 0.5577, 0.9678, 0.844], ["Ti", 0.2602, 0.2167, 0.6151], ["O", 0.4394, 0.3351, 0.8498], ["O", 0.5385, 0.2527, 0.7843], ["Ba", 0.1784, 0.2508, 0.8574], ["O", 0.3031, 0.8823, 0.7977], ["O", 0.5871, 0.0346, 0.7594], ["O", 0.1426, 0.6695, 0.6474], ["O", 0.4257, 0.7058, 0.8801], ["Ti", 0.9087, 0.8315, 0.9395], ["Ba", 0.3909, 0.1025, 0.8297], ["Ti", 0.9491, 0.7687, 0.7728], ["O", 0.7634, 0.8291, 0.9231], ["O", 0.0414, 0.0284, 0.6887], ["O", 0.1672, 0.8054, 0.9639], ["Ba", 0.593, 0.0351, 0.6335], ["O", 0.4701, 0.5611, 0.795], ["O", 0.0323, 0.3138, 0.6386], ["Ba", 0.6743, 0.5136, 0.8177], ["O", 0.5049, 0.982, 0.9603], ["O", 0.2495, 0.8438, 0.7002], ["O", 0.7807, 0.4697, 0.8612], ["O", 0.8312, 0.1911, 0.5959], ["O", 0.4302, 0.7485, 0.666], ["O", 0.3422, 0.1455, 0.5933], ["O", 0.2988, 0.9017, 0.8723], ["Ti", 0.2422, 0.5659, 0.889], ["Ti", 0.283, 0.4748, 0.7942], ["Ba", 0.3166, 0.9437, 0.7474], ["O", 0.1194, 0.9922, 0.8435], ["O", 0.8398, 0.4146, 0.6793], ["Ti", 0.6559, 0.289, 0.6809], ["O", 0.4952, 0.2868, 0.918], ["Ba", 0.8986, 0.4683, 0.6279], ["O", 0.9533, 0.9221, 0.789], ["O", 0.4436, 0.5616, 0.7212], ["O", 0.1475, 0.4963, 0.7093], ["O", 0.1485, 0.071, 0.6343], ["Ba", 0.9691, 0.1668, 0.778], ["Ba", 0.5907, 0.896, 0.7155], ["O", 0.86, 0.0304, 0.728], ["Ti", 0.9508, 0.1588, 0.6167], ["Ba", 0.3057, 0.9885, 0.9236], ["O", 0.0304, 0.8516, 0.9143], ["Ba", 0.5821, 0.4863, 0.8835], ["O", 0.6699, 0.3689, 0.595], ["Ti", 0.1534, 0.6449, 0.9508], ["O", 0.1837, 0.3124, 0.8103], ["O", 0.9033, 0.1869, 0.8955], ["Ba", 0.8885, 0.8469, 0.6433], ["O", 0.6013, 0.2767, 0.6453], ["O", 0.6462, 0.1212, 0.685], ["Ba", 0.2973, 0.1106, 0.6782], ["O", 0.1611, 0.2875, 0.5963], ["Ti", 0.6755, 0.2219, 0.7704], ["O", 0.9565, 0.0099, 0.5951], ["Ti", 0.2878, 0.7884, 0.669], ["O", 0.1524, 0.5594, 0.587], ["O", 0.3015, 0.6376, 0.9655], ["O", 0.4009, 0.8546, 0.5874], ["Ti", 0.1526, 0.713, 0.7974], ["O", 0.9986, 0.9893, 0.962], ["Ba", 0.9484, 0.235, 0.6882], ["O", 0.7807, 0.6305, 0.7696], ["O", 0.0883, 0.7086, 0.764], ["O", 0.8189, 0.7783, 0.8454], ["O", 0.7481, 0.3445, 0.7432], ["O", 0.7718, 0.786, 0.6938], ["Ba", 0.7674, 0.9451, 0.8759], ["O", 0.6434, 0.3291, 0.965], ["Ba", 0.0593, 0.2239, 0.9323], ["Ti", 0.9551, 0.926, 0.8268], ["O", 0.9949, 0.8477, 0.7377], ["O", 0.3843, 0.3357, 0.6403], ["O", 0.5345, 0.3307, 0.6985], ["O", 0.8056, 0.2513, 0.7958], ["O", 0.917, 0.0647, 0.8328], ["Ba", 0.517, 0.8339, 0.7963], ["O", 0.1914, 0.6587, 0.9157], ["O", 0.2582, 0.4257, 0.9019], ["O", 0.1189, 0.5095, 0.8636], ["O", 0.3321, 0.1794, 0.9639], ["O", 0.2178, 0.4171, 0.7598], ["Ba", 0.271, 0.5293, 0.6281], ["O", 0.8579, 0.1733, 0.9626], ["O", 0.346, 0.9477, 0.6496], ["O", 0.4768, 0.4702, 0.5964], ["Ba", 0.0164, 0.7188, 0.868], ["Ti", 0.4924, 0.3323, 0.9513], ["Ba", 0.5195, 0.7764, 0.9348], ["O", 0.8399, 0.68, 0.9623], ["Ba", 0.9706, 0.5796, 0.7188], ["O", 0.003, 0.4912, 0.9635], ["Ti", 0.4498, 0.8859, 0.8725], ["Ba", 0.1892, 0.8594, 0.6102], ["Ti", 0.918, 0.9193, 0.7133], ["Ba", 0.8698, 0.3077, 0.8475], ["Ba", 0.5541, 0.4332, 0.7483]]}, "definitions": "The barrier for holes is the channel's valence edge less the insulator's, and that for electrons is the insulator's conduction edge less the channel's. By our own rule, the glass's valence edge passes over one filled level for every 20 anions, which in oxides usually puts it 0.2 to 0.7 eV under the highest, and with nitrogen can put it further. Its conduction edge passes over up to as many empty levels that are spread over fewer than ten atoms.", "run_times": ["r²SCAN and HSE06 on the channel's crystal (4 atoms): 11 s on 16 vCPUs (Intel Xeon).", "melt, quench and vibrations of the glass with PET-MAD, 6 runs (96 atoms): 1,860 to 1,978 s each on 4 vCPUs (AMD EPYC).", "r²SCAN relaxation of the glass in the DFT code, 6 runs (96 atoms): 281 to 970 s each on 16 vCPUs (AMD EPYC, Intel Xeon).", "levels of the glass in the DFT code, once with HSE06 and twice with dielectric-dependent PBE0, 6 runs (96 atoms): 340 to 769 s each on 16 vCPUs (AMD EPYC, Intel Xeon).", "melt and quench of the insulator on the channel with PET-MAD, 10 runs (278 atoms): 616 to 1,080 s each on 16 vCPUs (AMD EPYC, Intel Xeon).", "r²SCAN relaxation of the stack in the DFT code, 10 runs (368 atoms): 624 to 1,357 s each on 16 vCPUs (Intel Xeon)."]}